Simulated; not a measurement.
{"formula": "LaRh3SnB", "space_group": "Cmcm", "property": "plasma frequency and Fermi velocity", "method": {"name": "r²SCAN", "program": "The DFT code and BoltzTraP2 26.3.1", "known_error": "In our tests on 28 metals, its plasma frequencies missed the measured ones by 13% in the median and were mostly too high, most of all in the magnets Fe and FeSn, at 1.7 and 2.6 times the measured."}, "notes": ["BoltzTraP2 interpolated the bands from 1128 irreducible k-points. The sums over the Fermi surface are at 300 K, without spin–orbit coupling. The plasma frequency is Drude's, unscreened. All electrons are taken to have one mean free path λ, which isn't calculated. Correlations that make electrons heavier are left out."], "structure": {"cell": {"a": 5.896, "b": 12.789, "c": 5.891}, "sites": [["La", "4c", 0, 0.2478, 0.25], ["Rh", "4c", 0, 0.6827, 0.25], ["Rh", "8e", 0.2639, 0, 0], ["Sn", "4c", 0, 0.8826, 0.25], ["B", "4c", 0, 0.5219, 0.25]], "relaxed_in": "r²SCAN", "starting_structure": "a calculated one from the Alexandria database"}, "values": {"plasma_frequency_eV": 2.45, "rms_fermi_velocity_1e5_m_per_s": 3.48, "resistivity_times_mean_free_path_1e-16_ohm_m2": 30.2, "lowest_plasma_frequency_eV": 1.9, "highest_plasma_frequency_eV": 2.75, "resistivity_times_mean_free_path_along_best_axis_1e-16_ohm_m2": 25.8, "resistivity_times_mean_free_path_along_worst_axis_1e-16_ohm_m2": 45.3}, "ground_state": {"method": "r²SCAN", "program": "dft", "energy_above_hull_meV_per_atom": 86, "magnetic_order": "none"}, "notes_on_the_results": {"notes": ["The plasma frequency is 2.75 eV along b, 2.60 along c and 1.90 along a, with a root mean square of 2.45. On their own k-mesh, these sums have 0.35 states per eV and atom at the Fermi level.", "The resistivity times λ is 25.8 × 10⁻¹⁶ Ω m² along c, 26.0 along b and 45.3 along a, with a harmonic mean of 30.2."]}, "run_times": {"this_property": ["r²SCAN single point with band energies, 7 runs (12 atoms, 200 k-points): from 19 s (bands at 69 k-points) to 65 s (bands at 1,128 k-points) on 16 vCPUs (Intel Xeon), summing to 3.9 min.", "BoltzTraP2, band interpolation and Boltzmann transport, 4 runs (12 atoms, 4 bands): from 2 s (69 irreducible k-points) to 6 s (1,128 irreducible k-points) on 4 vCPUs (AMD EPYC), summing to 13 s.", "Together these used 64 vCPU-minutes."]}}